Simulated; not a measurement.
{"material": "amorphous Al₀.₆P₀.₄O₁.₃₈N₀.₃₅ on GaN", "family": "amorphous insulators on GaN and silicon carbide", "design": {"channel": "GaN", "host": "Al", "guest": "P", "share": 0.4, "nitrogen": 0.2}, "what": "one periodic stack of amorphous Al₀.₆P₀.₄O₁.₃₈N₀.₃₅ and GaN(0001), with two interfaces", "formula": "Al27Ga120H18N137O69P18", "method": "Quenched from the melt with the learned potential PET-MAD, and partly relaxed in r²SCAN with the channel's inner planes held. The barriers use this stack's line-up, HSE06 edges for the channel, and dielectric-dependent PBE0 edges for the vibrating glass. The channel is two mirrored halves, whose backs are capped with hydrogen and face each other across a gap.", "check_against_measurements": {"summary": "Barriers for holes were compared with 18 photoemission values from three groups, mostly of simple oxides on GaN. A change of insulator within one group's values was 0.63 eV off, against 1.03 eV for predicting no change, but among the metal oxides alone it was hardly better than predicting no change. Barriers for electrons failed the same check (1.6 eV off, no better than no change), and oxynitrides, the interface's own dipole and the other properties are unchecked.", "properties": {"barrier for holes": {"bar": "missed, with an error in a change of 0.63 eV, where 0.5 was allowed and predicting no change gives 1.03", "least_change_taken_as_resolved": "0.65 eV"}}, "failed": {"barrier for electrons": "an error in a change of 1.63 eV, against a bar of 0.50 and 1.60 for predicting no change"}}, "known_limit": "Against 12 measured cases on GaN and SiC, ten of this method's conduction edges were within about 0.8 eV, as often high as low. MgO's was about 3 eV too low, and that of an oxide of Al and Ti 1.5 eV too high. So a change in the barrier for electrons between insulators was no better than predicting none.", "caveats": ["By our own rule, a cell is partly crystallised if its cations' strongest Bragg peak is over half a perfect crystal's. Glassy ones have 0.15 to 0.4 of it, and some lie between.", "The hybrid's gaps of these glasses can miss those of real films by about 2 eV either way. Silica's is 9.9 eV against a measured 8.9 (Afanas'ev and Stesmans, 2000), and MgO's barriers on GaN are 2.3 eV for holes and 0.1 for electrons, against a measured 1.2 and 2.8 (Supardan and colleagues, 2019)."], "against_photoemission": "This very pair wasn't compared. In the check's Al₂O₃ on GaN, the insulator's conduction edge over the channel's valence edge is 0.13 eV above the median of 3 series of measurements (whose values span 0.8 eV), and the barrier for holes is within 0.1 eV of the median of 2 series of measurements (whose values span 0.8 eV). In the check's Al₀.₆₄Ti₀.₃₆O₁.₆₈ on GaN, the insulator's conduction edge over the channel's valence edge is 1.55 eV above one group's measured value, and the barrier for holes is 0.66 eV above one group's measured value. Nitrogen moves the valence edge, and this design may miss by another amount.", "quench_ps": 13.8, "partly_crystallised": false, "strongest_bragg_peak_of_the_cations": 0.256, "barriers_ev": {"electrons": 4.286, "holes": -0.075}, "r2scan_gap_at_one_k_point_ev": 0.084, "largest_force_left_ev_angstrom": 0.531, "structure_from_learned_potential": {"lattice_angstrom": [[9.567, 5.524, 0.0], [-9.567, 5.524, 0.0], [0.0, 0.0, 46.337]], "sites_fractional": [["Ga", 0.9929, 0.4948, 0.5997], ["Ga", 0.1565, 0.8326, 0.6059], ["Ga", 0.9932, 1.0, 0.6009], ["Ga", 0.1655, 0.3424, 0.6058], ["Ga", 0.3326, 0.6703, 0.6042], ["Ga", 0.3249, 0.1639, 0.6054], ["Ga", 0.4923, 0.4978, 0.605], ["Ga", 0.6636, 0.8321, 0.6016], ["Ga", 0.4971, 0.999, 0.6021], ["Ga", 0.6514, 0.3267, 0.6108], ["Ga", 0.8258, 0.6588, 0.6075], ["Ga", 0.8294, 0.1697, 0.6061], ["N", 0.1608, 0.6662, 0.5932], ["N", 0.3271, 0.9948, 0.5915], ["N", 0.1629, 0.1737, 0.5912], ["N", 0.3304, 0.5045, 0.5909], ["N", 0.4968, 0.8338, 0.5891], ["N", 0.4937, 0.3309, 0.5925], ["N", 0.6619, 0.6623, 0.5919], ["N", 0.8275, 0.0032, 0.5909], ["N", 0.661, 0.1692, 0.5921], ["N", 0.823, 0.4893, 0.5924], ["N", 0.9892, 0.8266, 0.5908], ["N", 0.9969, 0.3312, 0.5906], ["Ga", 0.1671, 0.6679, 0.5491], ["Ga", 0.3324, 0.9994, 0.5492], ["Ga", 0.1674, 0.1689, 0.5492], ["Ga", 0.3332, 0.5003, 0.549], ["Ga", 0.4997, 0.8336, 0.5479], ["Ga", 0.5002, 0.3328, 0.5501], ["Ga", 0.6663, 0.6653, 0.5494], ["Ga", 0.8325, 0.0011, 0.5487], ["Ga", 0.6666, 0.1685, 0.5498], ["Ga", 0.8299, 0.4981, 0.5496], ["Ga", 0.9982, 0.8311, 0.5491], ["Ga", 0.9999, 0.3317, 0.5486], ["N", 0.0, 0.5, 0.5357], ["N", 0.1667, 0.8333, 0.5357], ["N", 0.0, 0.0, 0.5357], ["N", 0.1667, 0.3333, 0.5357], ["N", 0.3333, 0.6667, 0.5357], ["N", 0.3333, 0.1667, 0.5357], ["N", 0.5, 0.5, 0.5357], ["N", 0.6667, 0.8333, 0.5357], ["N", 0.5, 0.0, 0.5357], ["N", 0.6667, 0.3333, 0.5357], ["N", 0.8333, 0.6667, 0.5357], ["N", 0.8333, 0.1667, 0.5357], ["Ga", 0.0, 0.5, 0.4934], ["Ga", 0.1667, 0.8333, 0.4934], ["Ga", 0.0, 0.0, 0.4934], ["Ga", 0.1667, 0.3333, 0.4934], ["Ga", 0.3333, 0.6667, 0.4934], ["Ga", 0.3333, 0.1667, 0.4934], ["Ga", 0.5, 0.5, 0.4934], ["Ga", 0.6667, 0.8333, 0.4934], ["Ga", 0.5, 0.0, 0.4934], ["Ga", 0.6667, 0.3333, 0.4934], ["Ga", 0.8333, 0.6667, 0.4934], ["Ga", 0.8333, 0.1667, 0.4934], ["N", 0.1667, 0.6667, 0.4796], ["N", 0.3333, 1.0, 0.4796], ["N", 0.1667, 0.1667, 0.4796], ["N", 0.3333, 0.5, 0.4796], ["N", 0.5, 0.8333, 0.4796], ["N", 0.5, 0.3333, 0.4796], ["N", 0.6667, 0.6667, 0.4796], ["N", 0.8333, 1.0, 0.4796], ["N", 0.6667, 0.1667, 0.4796], ["N", 0.8333, 0.5, 0.4796], ["N", 0.0, 0.8333, 0.4796], ["N", 1.0, 0.3333, 0.4796], ["Ga", 0.1667, 0.6667, 0.4374], ["Ga", 0.3333, 1.0, 0.4374], ["Ga", 0.1667, 0.1667, 0.4374], ["Ga", 0.3333, 0.5, 0.4374], ["Ga", 0.5, 0.8333, 0.4374], ["Ga", 0.5, 0.3333, 0.4374], ["Ga", 0.6667, 0.6667, 0.4374], ["Ga", 0.8333, 1.0, 0.4374], ["Ga", 0.6667, 0.1667, 0.4374], ["Ga", 0.8333, 0.5, 0.4374], ["Ga", 0.0, 0.8333, 0.4374], ["Ga", 1.0, 0.3333, 0.4374], ["N", 0.0, 0.5, 0.4236], ["N", 0.1667, 0.8333, 0.4236], ["N", 0.0, 0.0, 0.4236], ["N", 0.1667, 0.3333, 0.4236], ["N", 0.3333, 0.6667, 0.4236], ["N", 0.3333, 0.1667, 0.4236], ["N", 0.5, 0.5, 0.4236], ["N", 0.6667, 0.8333, 0.4236], ["N", 0.5, 0.0, 0.4236], ["N", 0.6667, 0.3333, 0.4236], ["N", 0.8333, 0.6667, 0.4236], ["N", 0.8333, 0.1667, 0.4236], ["Ga", 0.0, 0.5, 0.3813], ["Ga", 0.1667, 0.8333, 0.3813], ["Ga", 0.0, 0.0, 0.3813], ["Ga", 0.1667, 0.3333, 0.3813], ["Ga", 0.3333, 0.6667, 0.3813], ["Ga", 0.3333, 0.1667, 0.3813], ["Ga", 0.5, 0.5, 0.3813], ["Ga", 0.6667, 0.8333, 0.3813], ["Ga", 0.5, 0.0, 0.3813], ["Ga", 0.6667, 0.3333, 0.3813], ["Ga", 0.8333, 0.6667, 0.3813], ["Ga", 0.8333, 0.1667, 0.3813], ["N", 0.1667, 0.6667, 0.3675], ["N", 0.3333, 1.0, 0.3675], ["N", 0.1667, 0.1667, 0.3675], ["N", 0.3333, 0.5, 0.3675], ["N", 0.5, 0.8333, 0.3675], ["N", 0.5, 0.3333, 0.3675], ["N", 0.6667, 0.6667, 0.3675], ["N", 0.8333, 1.0, 0.3675], ["N", 0.6667, 0.1667, 0.3675], ["N", 0.8333, 0.5, 0.3675], ["N", 0.0, 0.8333, 0.3675], ["N", 1.0, 0.3333, 0.3675], ["H", 0.3333, 1.0, 0.3455], ["H", 0.1667, 0.1667, 0.3455], ["H", 0.3333, 0.5, 0.3455], ["H", 0.5, 0.8333, 0.3455], ["H", 0.6667, 0.6667, 0.3455], ["H", 0.6667, 0.1667, 0.3455], ["H", 0.8333, 0.5, 0.3455], ["H", 0.0, 0.8333, 0.3455], ["H", 1.0, 0.3333, 0.3455], ["Ga", 0.0112, 0.5072, 0.0019], ["Ga", 0.1809, 0.8391, 0.0011], ["Ga", 0.0135, 0.0102, 0.0024], ["Ga", 0.1822, 0.3416, 0.9991], ["Ga", 0.3412, 0.6685, 0.999], ["Ga", 0.3448, 0.1687, 0.9997], ["Ga", 0.5103, 0.5101, 0.0036], ["Ga", 0.6745, 0.8402, 0.0066], ["Ga", 0.5133, 0.0095, 0.9971], ["Ga", 0.6751, 0.3459, 0.0009], ["Ga", 0.8456, 0.6771, 0.0024], ["Ga", 0.841, 0.1875, 0.9973], ["N", 0.1777, 0.672, 0.0147], ["N", 0.3455, 0.0045, 0.0144], ["N", 0.1798, 0.1758, 0.0143], ["N", 0.3423, 0.5065, 0.0145], ["N", 0.5057, 0.8377, 0.0129], ["N", 0.5072, 0.3404, 0.0141], ["N", 0.677, 0.6756, 0.0165], ["N", 0.8409, 0.0129, 0.0113], ["N", 0.6744, 0.1778, 0.0136], ["N", 0.842, 0.507, 0.0142], ["N", 0.0131, 0.8413, 0.0144], ["N", 0.0126, 0.3381, 0.0132], ["Ga", 0.1683, 0.6676, 0.0565], ["Ga", 0.335, 0.0007, 0.056], ["Ga", 0.1697, 0.1691, 0.0562], ["Ga", 0.3334, 0.5006, 0.0565], ["Ga", 0.4984, 0.8339, 0.0562], ["Ga", 0.5003, 0.333, 0.0565], ["Ga", 0.6677, 0.6668, 0.0581], ["Ga", 0.8357, 0.0037, 0.0563], ["Ga", 0.667, 0.1673, 0.0558], ["Ga", 0.834, 0.5001, 0.0566], ["Ga", 0.0023, 0.8341, 0.0566], ["Ga", 0.0017, 0.3332, 0.0558], ["N", 0.0, 0.5, 0.0699], ["N", 0.1667, 0.8333, 0.0699], ["N", 0.0, 0.0, 0.0699], ["N", 0.1667, 0.3333, 0.0699], ["N", 0.3333, 0.6667, 0.0699], ["N", 0.3333, 0.1667, 0.0699], ["N", 0.5, 0.5, 0.0699], ["N", 0.6667, 0.8333, 0.0699], ["N", 0.5, 0.0, 0.0699], ["N", 0.6667, 0.3333, 0.0699], ["N", 0.8333, 0.6667, 0.0699], ["N", 0.8333, 0.1667, 0.0699], ["Ga", 0.0, 0.5, 0.1121], ["Ga", 0.1667, 0.8333, 0.1121], ["Ga", 0.0, 0.0, 0.1121], ["Ga", 0.1667, 0.3333, 0.1121], ["Ga", 0.3333, 0.6667, 0.1121], ["Ga", 0.3333, 0.1667, 0.1121], ["Ga", 0.5, 0.5, 0.1121], ["Ga", 0.6667, 0.8333, 0.1121], ["Ga", 0.5, 0.0, 0.1121], ["Ga", 0.6667, 0.3333, 0.1121], ["Ga", 0.8333, 0.6667, 0.1121], ["Ga", 0.8333, 0.1667, 0.1121], ["N", 0.1667, 0.6667, 0.1259], ["N", 0.3333, 1.0, 0.1259], ["N", 0.1667, 0.1667, 0.1259], ["N", 0.3333, 0.5, 0.1259], ["N", 0.5, 0.8333, 0.1259], ["N", 0.5, 0.3333, 0.1259], ["N", 0.6667, 0.6667, 0.1259], ["N", 0.8333, 1.0, 0.1259], ["N", 0.6667, 0.1667, 0.1259], ["N", 0.8333, 0.5, 0.1259], ["N", 0.0, 0.8333, 0.1259], ["N", 1.0, 0.3333, 0.1259], ["Ga", 0.1667, 0.6667, 0.1681], ["Ga", 0.3333, 1.0, 0.1681], ["Ga", 0.1667, 0.1667, 0.1681], ["Ga", 0.3333, 0.5, 0.1681], ["Ga", 0.5, 0.8333, 0.1681], ["Ga", 0.5, 0.3333, 0.1681], ["Ga", 0.6667, 0.6667, 0.1681], ["Ga", 0.8333, 1.0, 0.1681], ["Ga", 0.6667, 0.1667, 0.1681], ["Ga", 0.8333, 0.5, 0.1681], ["Ga", 0.0, 0.8333, 0.1681], ["Ga", 1.0, 0.3333, 0.1681], ["N", 0.0, 0.5, 0.182], ["N", 0.1667, 0.8333, 0.182], ["N", 0.0, 0.0, 0.182], ["N", 0.1667, 0.3333, 0.182], ["N", 0.3333, 0.6667, 0.182], ["N", 0.3333, 0.1667, 0.182], ["N", 0.5, 0.5, 0.182], ["N", 0.6667, 0.8333, 0.182], ["N", 0.5, 0.0, 0.182], ["N", 0.6667, 0.3333, 0.182], ["N", 0.8333, 0.6667, 0.182], ["N", 0.8333, 0.1667, 0.182], ["Ga", 0.0, 0.5, 0.2242], ["Ga", 0.1667, 0.8333, 0.2242], ["Ga", 0.0, 0.0, 0.2242], ["Ga", 0.1667, 0.3333, 0.2242], ["Ga", 0.3333, 0.6667, 0.2242], ["Ga", 0.3333, 0.1667, 0.2242], ["Ga", 0.5, 0.5, 0.2242], ["Ga", 0.6667, 0.8333, 0.2242], ["Ga", 0.5, 0.0, 0.2242], ["Ga", 0.6667, 0.3333, 0.2242], ["Ga", 0.8333, 0.6667, 0.2242], ["Ga", 0.8333, 0.1667, 0.2242], ["N", 0.1667, 0.6667, 0.238], ["N", 0.3333, 1.0, 0.238], ["N", 0.1667, 0.1667, 0.238], ["N", 0.3333, 0.5, 0.238], ["N", 0.5, 0.8333, 0.238], ["N", 0.5, 0.3333, 0.238], ["N", 0.6667, 0.6667, 0.238], ["N", 0.8333, 1.0, 0.238], ["N", 0.6667, 0.1667, 0.238], ["N", 0.8333, 0.5, 0.238], ["N", 0.0, 0.8333, 0.238], ["N", 1.0, 0.3333, 0.238], ["H", 0.3333, 1.0, 0.26], ["H", 0.1667, 0.1667, 0.26], ["H", 0.3333, 0.5, 0.26], ["H", 0.5, 0.8333, 0.26], ["H", 0.6667, 0.6667, 0.26], ["H", 0.6667, 0.1667, 0.26], ["H", 0.8333, 0.5, 0.26], ["H", 0.0, 0.8333, 0.26], ["H", 1.0, 0.3333, 0.26], ["O", 0.525, 0.8353, 0.6858], ["O", 0.5934, 0.6419, 0.8651], ["O", 0.5707, 0.2798, 0.7293], ["O", 0.2196, 0.8284, 0.9613], ["Al", 0.6705, 0.1289, 0.9342], ["O", 0.1568, 0.4294, 0.6413], ["O", 0.7932, 0.5137, 0.8173], ["O", 0.6966, 0.7834, 0.7711], ["N", 0.2826, 0.1143, 0.644], ["O", 0.7752, 0.103, 0.9092], ["O", 0.334, 0.0006, 0.9087], ["P", 0.6832, 0.5713, 0.9488], ["Al", 0.9578, 0.0691, 0.8423], ["O", 0.3213, 0.6287, 0.959], ["Al", 0.0224, 0.7841, 0.7361], ["N", 0.4013, 0.0404, 0.6973], ["Al", 0.501, 0.2782, 0.937], ["P", 0.1557, 0.4355, 0.6747], ["O", 0.6315, 0.5686, 0.7433], ["Al", 0.1976, 0.1723, 0.9463], ["O", 0.0177, 0.6313, 0.7345], ["Al", 0.7013, 0.4793, 0.67], ["O", 0.2532, 0.8465, 0.8537], ["O", 0.6541, 0.4169, 0.9592], ["Al", 0.1929, 0.6688, 0.9456], ["O", 0.8859, 0.0292, 0.6987], ["O", 0.5909, 0.2883, 0.8001], ["O", 0.4751, 0.9849, 0.7427], ["N", 0.9427, 0.405, 0.909], ["O", 0.1582, 0.0917, 0.784], ["O", 0.9264, 0.8323, 0.7126], ["O", 0.7957, 0.4807, 0.7017], ["O", 0.0052, 0.9974, 0.6402], ["O", 0.8899, 0.9336, 0.8187], ["N", 0.3465, 0.1511, 0.9589], ["N", 0.0309, 0.5215, 0.9615], ["O", 0.2978, 0.7732, 0.7146], ["Al", 0.3794, 0.5035, 0.939], ["P", 0.7756, 0.2101, 0.8273], ["O", 0.0412, 0.0176, 0.963], ["O", 0.2848, 0.477, 0.8288], ["P", 0.3427, 0.9257, 0.7229], ["N", 0.4378, 0.5975, 0.9061], ["O", 0.7806, 0.4595, 0.7652], ["Al", 0.7913, 0.4893, 0.8544], ["N", 0.1321, 0.2158, 0.8423], ["O", 0.8722, 0.167, 0.839], ["O", 0.5442, 0.995, 0.6446], ["O", 0.3636, 0.3029, 0.6874], ["P", 0.2388, 0.8311, 0.8205], ["P", 0.0395, 0.5465, 0.8899], ["O", 0.7942, 0.9104, 0.9317], ["O", 0.6825, 0.5832, 0.917], ["O", 0.4652, 0.5747, 0.7801], ["O", 0.6342, 0.4213, 0.8734], ["P", 0.051, 0.006, 0.8937], ["Al", 0.569, 0.1325, 0.7195], ["Al", 0.6767, 0.1691, 0.6607], ["Al", 0.4868, 0.1195, 0.8166], ["Al", 0.6851, 0.4511, 0.7337], ["Al", 0.5972, 0.2481, 0.8764], ["Al", 0.2934, 0.4382, 0.7872], ["O", 0.1156, 0.0097, 0.6852], ["O", 0.9913, 0.1755, 0.7707], ["O", 0.231, 0.3428, 0.9593], ["Al", 0.8988, 0.1962, 0.7036], ["N", 0.6043, 0.2883, 0.6544], ["N", 0.8385, 0.3145, 0.7991], ["O", 0.9326, 0.3319, 0.7314], ["O", 0.5429, 0.5626, 0.9632], ["Al", 0.41, 0.1793, 0.6735], ["O", 0.3728, 0.7379, 0.6424], ["O", 0.63, 0.0884, 0.8215], ["N", 0.3313, 0.9743, 0.8027], ["O", 0.2128, 0.9099, 0.7415], ["O", 0.6369, 0.8263, 0.6411], ["Al", 0.3992, 0.6946, 0.7071], ["Al", 0.987, 0.3358, 0.7704], ["Al", 0.1648, 0.9378, 0.7831], ["O", 0.9816, 0.8351, 0.7685], ["O", 0.0143, 0.8784, 0.9132], ["Al", 0.9609, 0.4924, 0.7129], ["O", 0.5087, 0.7025, 0.7341], ["P", 0.423, 0.4506, 0.6758], ["N", 0.8226, 0.6943, 0.9628], ["O", 0.9391, 0.5869, 0.8754], ["O", 0.4136, 0.7234, 0.8616], ["O", 0.0928, 0.7966, 0.8102], ["P", 0.7717, 0.9644, 0.9018], ["O", 0.1494, 0.4609, 0.7802], ["O", 0.1203, 0.8484, 0.6453], ["O", 0.0851, 0.5185, 0.6846], ["O", 0.8309, 0.2084, 0.6441], ["O", 0.7528, 0.2989, 0.8529], ["N", 0.9101, 0.9986, 0.8811], ["P", 0.5732, 0.6541, 0.7571], ["O", 0.7944, 0.5988, 0.644], ["P", 0.1318, 0.9913, 0.6524], ["O", 0.4543, 0.1304, 0.8556], ["P", 0.125, 0.1697, 0.7607], ["O", 0.4308, 0.3706, 0.9211], ["Al", 0.2644, 0.6097, 0.8436], ["O", 0.2492, 0.316, 0.7572], ["N", 0.8245, 0.2536, 0.9584], ["Al", 0.3527, 0.9907, 0.9448], ["P", 0.9347, 0.3915, 0.9423], ["O", 0.1345, 0.1411, 0.9114], ["N", 0.3221, 0.5167, 0.6872], ["O", 0.261, 0.7074, 0.8144], ["O", 0.1405, 0.0041, 0.869], ["Al", 0.5179, 0.4866, 0.8883], ["Al", 0.8567, 0.8519, 0.7874], ["O", 0.1161, 0.5169, 0.8663], ["P", 0.746, 0.3948, 0.7947], ["N", 0.6259, 0.869, 0.8889], ["Al", 0.2973, 0.9964, 0.8733], ["O", 0.3489, 0.3254, 0.8098], ["O", 0.6035, 0.2275, 0.9144], ["P", 0.2851, 0.3362, 0.8384], ["O", 0.0671, 0.2877, 0.6865], ["N", 0.5239, 0.0223, 0.9575], ["O", 0.3754, 0.3657, 0.8649], ["O", 0.5782, 0.5316, 0.6846], ["N", 0.0913, 0.0863, 0.732], ["O", 0.1458, 0.6649, 0.9095], ["Al", 0.9151, 0.8641, 0.9433], ["O", 0.7171, 0.1556, 0.6977], ["P", 0.5191, 0.8441, 0.6537], ["P", 0.9965, 0.9915, 0.7082], ["P", 0.5189, 0.7107, 0.8811], ["O", 0.4203, 0.45, 0.6424]]}, "structure_after_r2scan": {"lattice_angstrom": [[9.567, 5.524, 0.0], [-9.567, 5.524, 0.0], [0.0, 0.0, 46.337]], "sites_fractional": [["Ga", 0.9943, 0.4914, 0.6009], ["Ga", 0.159, 0.8305, 0.6055], ["Ga", 0.9957, 0.9982, 0.6014], ["Ga", 0.1667, 0.3389, 0.6071], ["Ga", 0.3358, 0.6694, 0.6045], ["Ga", 0.3268, 0.1618, 0.6062], ["Ga", 0.4916, 0.493, 0.6056], ["Ga", 0.6667, 0.8295, 0.6012], ["Ga", 0.5008, 0.9964, 0.6033], ["Ga", 0.655, 0.3231, 0.6118], ["Ga", 0.8275, 0.6557, 0.6075], ["Ga", 0.8312, 0.1684, 0.6058], ["N", 0.163, 0.6638, 0.5933], ["N", 0.3306, 0.993, 0.5917], ["N", 0.1653, 0.1719, 0.5915], ["N", 0.3307, 0.5022, 0.5913], ["N", 0.4996, 0.8324, 0.5891], ["N", 0.4961, 0.328, 0.5928], ["N", 0.6621, 0.6579, 0.5919], ["N", 0.8304, 0.0015, 0.5908], ["N", 0.6617, 0.1662, 0.5918], ["N", 0.8255, 0.4868, 0.5923], ["N", 0.9907, 0.8245, 0.5906], ["N", 0.0001, 0.33, 0.5905], ["Ga", 0.1669, 0.6673, 0.5496], ["Ga", 0.3334, 0.9995, 0.5496], ["Ga", 0.1678, 0.169, 0.5496], ["Ga", 0.333, 0.4999, 0.5495], ["Ga", 0.4998, 0.8338, 0.5481], ["Ga", 0.5005, 0.3322, 0.5506], ["Ga", 0.6662, 0.6643, 0.5496], ["Ga", 0.8331, 0.0013, 0.5489], ["Ga", 0.6662, 0.1681, 0.5501], ["Ga", 0.8304, 0.4974, 0.55], ["Ga", 0.9981, 0.831, 0.5492], ["Ga", 0.0004, 0.3319, 0.5489], ["N", 0.0, 0.5, 0.5357], ["N", 0.1667, 0.8333, 0.5357], ["N", 0.0, 0.0, 0.5357], ["N", 0.1667, 0.3333, 0.5357], ["N", 0.3333, 0.6667, 0.5357], ["N", 0.3333, 0.1667, 0.5357], ["N", 0.5, 0.5, 0.5357], ["N", 0.6667, 0.8333, 0.5357], ["N", 0.5, 0.0, 0.5357], ["N", 0.6667, 0.3333, 0.5357], ["N", 0.8333, 0.6667, 0.5357], ["N", 0.8333, 0.1667, 0.5357], ["Ga", 0.0, 0.5, 0.4934], ["Ga", 0.1667, 0.8333, 0.4934], ["Ga", 0.0, 0.0, 0.4934], ["Ga", 0.1667, 0.3333, 0.4934], ["Ga", 0.3333, 0.6667, 0.4934], ["Ga", 0.3333, 0.1667, 0.4934], ["Ga", 0.5, 0.5, 0.4934], ["Ga", 0.6667, 0.8333, 0.4934], ["Ga", 0.5, 0.0, 0.4934], ["Ga", 0.6667, 0.3333, 0.4934], ["Ga", 0.8333, 0.6667, 0.4934], ["Ga", 0.8333, 0.1667, 0.4934], ["N", 0.1667, 0.6667, 0.4796], ["N", 0.3333, 1.0, 0.4796], ["N", 0.1667, 0.1667, 0.4796], ["N", 0.3333, 0.5, 0.4796], ["N", 0.5, 0.8333, 0.4796], ["N", 0.5, 0.3333, 0.4796], ["N", 0.6667, 0.6667, 0.4796], ["N", 0.8333, 1.0, 0.4796], ["N", 0.6667, 0.1667, 0.4796], ["N", 0.8333, 0.5, 0.4796], ["N", 0.0, 0.8333, 0.4796], ["N", 1.0, 0.3333, 0.4796], ["Ga", 0.1667, 0.6667, 0.4374], ["Ga", 0.3333, 1.0, 0.4374], ["Ga", 0.1667, 0.1667, 0.4374], ["Ga", 0.3333, 0.5, 0.4374], ["Ga", 0.5, 0.8333, 0.4374], ["Ga", 0.5, 0.3333, 0.4374], ["Ga", 0.6667, 0.6667, 0.4374], ["Ga", 0.8333, 1.0, 0.4374], ["Ga", 0.6667, 0.1667, 0.4374], ["Ga", 0.8333, 0.5, 0.4374], ["Ga", 0.0, 0.8333, 0.4374], ["Ga", 1.0, 0.3333, 0.4374], ["N", 0.0, 0.5, 0.4236], ["N", 0.1667, 0.8333, 0.4236], ["N", 0.0, 0.0, 0.4236], ["N", 0.1667, 0.3333, 0.4236], ["N", 0.3333, 0.6667, 0.4236], ["N", 0.3333, 0.1667, 0.4236], ["N", 0.5, 0.5, 0.4236], ["N", 0.6667, 0.8333, 0.4236], ["N", 0.5, 0.0, 0.4236], ["N", 0.6667, 0.3333, 0.4236], ["N", 0.8333, 0.6667, 0.4236], ["N", 0.8333, 0.1667, 0.4236], ["Ga", 0.0, 0.5, 0.3813], ["Ga", 0.1667, 0.8333, 0.3813], ["Ga", 0.0, 0.0, 0.3813], ["Ga", 0.1667, 0.3333, 0.3813], ["Ga", 0.3333, 0.6667, 0.3813], ["Ga", 0.3333, 0.1667, 0.3813], ["Ga", 0.5, 0.5, 0.3813], ["Ga", 0.6667, 0.8333, 0.3813], ["Ga", 0.5, 0.0, 0.3813], ["Ga", 0.6667, 0.3333, 0.3813], ["Ga", 0.8333, 0.6667, 0.3813], ["Ga", 0.8333, 0.1667, 0.3813], ["N", 0.1667, 0.6667, 0.3675], ["N", 0.3333, 1.0, 0.3675], ["N", 0.1667, 0.1667, 0.3675], ["N", 0.3333, 0.5, 0.3675], ["N", 0.5, 0.8333, 0.3675], ["N", 0.5, 0.3333, 0.3675], ["N", 0.6667, 0.6667, 0.3675], ["N", 0.8333, 1.0, 0.3675], ["N", 0.6667, 0.1667, 0.3675], ["N", 0.8333, 0.5, 0.3675], ["N", 0.0, 0.8333, 0.3675], ["N", 1.0, 0.3333, 0.3675], ["H", 0.3333, 1.0, 0.3455], ["H", 0.1667, 0.1667, 0.3455], ["H", 0.3333, 0.5, 0.3455], ["H", 0.5, 0.8333, 0.3455], ["H", 0.6667, 0.6667, 0.3455], ["H", 0.6667, 0.1667, 0.3455], ["H", 0.8333, 0.5, 0.3455], ["H", 0.0, 0.8333, 0.3455], ["H", 1.0, 0.3333, 0.3455], ["Ga", 0.0056, 0.5014, 0.0015], ["Ga", 0.1738, 0.8355, 0.0013], ["Ga", 0.0066, 0.003, 0.0013], ["Ga", 0.1801, 0.3362, 0.9973], ["Ga", 0.3365, 0.6682, 0.0001], ["Ga", 0.3361, 0.1638, 0.9986], ["Ga", 0.5063, 0.5056, 0.0032], ["Ga", 0.6722, 0.8379, 0.0059], ["Ga", 0.509, 0.008, 0.9974], ["Ga", 0.6691, 0.3411, 0.0008], ["Ga", 0.8412, 0.6718, 0.0014], ["Ga", 0.8382, 0.1814, 0.9977], ["N", 0.1719, 0.668, 0.0147], ["N", 0.34, 0.0011, 0.0143], ["N", 0.1738, 0.1714, 0.0136], ["N", 0.3384, 0.5035, 0.0138], ["N", 0.5031, 0.8361, 0.013], ["N", 0.5014, 0.3359, 0.0141], ["N", 0.6729, 0.6721, 0.0159], ["N", 0.8366, 0.01, 0.0127], ["N", 0.6719, 0.1755, 0.0137], ["N", 0.8377, 0.5021, 0.0142], ["N", 0.0071, 0.8342, 0.015], ["N", 0.0113, 0.3349, 0.0129], ["Ga", 0.1672, 0.6672, 0.0564], ["Ga", 0.3344, 0.0005, 0.0558], ["Ga", 0.1687, 0.1685, 0.0556], ["Ga", 0.3326, 0.4997, 0.0561], ["Ga", 0.4987, 0.8341, 0.0562], ["Ga", 0.4995, 0.3322, 0.0562], ["Ga", 0.6676, 0.6666, 0.0576], ["Ga", 0.8353, 0.0035, 0.0561], ["Ga", 0.667, 0.1675, 0.0557], ["Ga", 0.8336, 0.4997, 0.0563], ["Ga", 0.0014, 0.8332, 0.0566], ["Ga", 0.0019, 0.3327, 0.0554], ["N", 0.0, 0.5, 0.0699], ["N", 0.1667, 0.8333, 0.0699], ["N", 0.0, 0.0, 0.0699], ["N", 0.1667, 0.3333, 0.0699], ["N", 0.3333, 0.6667, 0.0699], ["N", 0.3333, 0.1667, 0.0699], ["N", 0.5, 0.5, 0.0699], ["N", 0.6667, 0.8333, 0.0699], ["N", 0.5, 0.0, 0.0699], ["N", 0.6667, 0.3333, 0.0699], ["N", 0.8333, 0.6667, 0.0699], ["N", 0.8333, 0.1667, 0.0699], ["Ga", 0.0, 0.5, 0.1121], ["Ga", 0.1667, 0.8333, 0.1121], ["Ga", 0.0, 0.0, 0.1121], ["Ga", 0.1667, 0.3333, 0.1121], ["Ga", 0.3333, 0.6667, 0.1121], ["Ga", 0.3333, 0.1667, 0.1121], ["Ga", 0.5, 0.5, 0.1121], ["Ga", 0.6667, 0.8333, 0.1121], ["Ga", 0.5, 0.0, 0.1121], ["Ga", 0.6667, 0.3333, 0.1121], ["Ga", 0.8333, 0.6667, 0.1121], ["Ga", 0.8333, 0.1667, 0.1121], ["N", 0.1667, 0.6667, 0.1259], ["N", 0.3333, 1.0, 0.1259], ["N", 0.1667, 0.1667, 0.1259], ["N", 0.3333, 0.5, 0.1259], ["N", 0.5, 0.8333, 0.1259], ["N", 0.5, 0.3333, 0.1259], ["N", 0.6667, 0.6667, 0.1259], ["N", 0.8333, 1.0, 0.1259], ["N", 0.6667, 0.1667, 0.1259], ["N", 0.8333, 0.5, 0.1259], ["N", 0.0, 0.8333, 0.1259], ["N", 1.0, 0.3333, 0.1259], ["Ga", 0.1667, 0.6667, 0.1681], ["Ga", 0.3333, 1.0, 0.1681], ["Ga", 0.1667, 0.1667, 0.1681], ["Ga", 0.3333, 0.5, 0.1681], ["Ga", 0.5, 0.8333, 0.1681], ["Ga", 0.5, 0.3333, 0.1681], ["Ga", 0.6667, 0.6667, 0.1681], ["Ga", 0.8333, 1.0, 0.1681], ["Ga", 0.6667, 0.1667, 0.1681], ["Ga", 0.8333, 0.5, 0.1681], ["Ga", 0.0, 0.8333, 0.1681], ["Ga", 1.0, 0.3333, 0.1681], ["N", 0.0, 0.5, 0.182], ["N", 0.1667, 0.8333, 0.182], ["N", 0.0, 0.0, 0.182], ["N", 0.1667, 0.3333, 0.182], ["N", 0.3333, 0.6667, 0.182], ["N", 0.3333, 0.1667, 0.182], ["N", 0.5, 0.5, 0.182], ["N", 0.6667, 0.8333, 0.182], ["N", 0.5, 0.0, 0.182], ["N", 0.6667, 0.3333, 0.182], ["N", 0.8333, 0.6667, 0.182], ["N", 0.8333, 0.1667, 0.182], ["Ga", 0.0, 0.5, 0.2242], ["Ga", 0.1667, 0.8333, 0.2242], ["Ga", 0.0, 0.0, 0.2242], ["Ga", 0.1667, 0.3333, 0.2242], ["Ga", 0.3333, 0.6667, 0.2242], ["Ga", 0.3333, 0.1667, 0.2242], ["Ga", 0.5, 0.5, 0.2242], ["Ga", 0.6667, 0.8333, 0.2242], ["Ga", 0.5, 0.0, 0.2242], ["Ga", 0.6667, 0.3333, 0.2242], ["Ga", 0.8333, 0.6667, 0.2242], ["Ga", 0.8333, 0.1667, 0.2242], ["N", 0.1667, 0.6667, 0.238], ["N", 0.3333, 1.0, 0.238], ["N", 0.1667, 0.1667, 0.238], ["N", 0.3333, 0.5, 0.238], ["N", 0.5, 0.8333, 0.238], ["N", 0.5, 0.3333, 0.238], ["N", 0.6667, 0.6667, 0.238], ["N", 0.8333, 1.0, 0.238], ["N", 0.6667, 0.1667, 0.238], ["N", 0.8333, 0.5, 0.238], ["N", 0.0, 0.8333, 0.238], ["N", 1.0, 0.3333, 0.238], ["H", 0.3333, 1.0, 0.26], ["H", 0.1667, 0.1667, 0.26], ["H", 0.3333, 0.5, 0.26], ["H", 0.5, 0.8333, 0.26], ["H", 0.6667, 0.6667, 0.26], ["H", 0.6667, 0.1667, 0.26], ["H", 0.8333, 0.5, 0.26], ["H", 0.0, 0.8333, 0.26], ["H", 1.0, 0.3333, 0.26], ["O", 0.5402, 0.8206, 0.6859], ["O", 0.5714, 0.6075, 0.8637], ["O", 0.5894, 0.2541, 0.7351], ["O", 0.207, 0.8196, 0.9613], ["Al", 0.6687, 0.1128, 0.9339], ["O", 0.1438, 0.405, 0.6432], ["O", 0.7854, 0.5011, 0.8193], ["O", 0.6774, 0.7224, 0.7723], ["N", 0.2846, 0.1072, 0.6445], ["O", 0.757, 0.0705, 0.9089], ["O", 0.3344, 0.9988, 0.9095], ["P", 0.673, 0.5495, 0.9481], ["Al", 0.9312, 0.0453, 0.8412], ["O", 0.3203, 0.6402, 0.9595], ["Al", 0.0422, 0.7833, 0.74], ["N", 0.4221, 0.0359, 0.6949], ["Al", 0.5071, 0.2518, 0.9368], ["P", 0.1469, 0.4189, 0.6766], ["O", 0.5784, 0.5124, 0.7402], ["Al", 0.2532, 0.2193, 0.9353], ["O", 0.0199, 0.6223, 0.737], ["Al", 0.7014, 0.4773, 0.6702], ["O", 0.2544, 0.8359, 0.8567], ["O", 0.6459, 0.3969, 0.9596], ["Al", 0.1793, 0.6616, 0.9451], ["O", 0.8933, 0.0138, 0.701], ["O", 0.5693, 0.2911, 0.801], ["O", 0.4745, 0.9521, 0.7394], ["N", 0.9508, 0.3826, 0.909], ["O", 0.0893, 0.0845, 0.7872], ["O", 0.9302, 0.8096, 0.7148], ["O", 0.787, 0.4764, 0.7027], ["O", 0.0097, 0.9941, 0.6404], ["O", 0.9038, 0.9006, 0.8186], ["N", 0.3402, 0.1443, 0.9586], ["N", 0.0253, 0.5076, 0.9611], ["O", 0.2996, 0.7585, 0.7075], ["Al", 0.3763, 0.5294, 0.9415], ["P", 0.7353, 0.176, 0.8231], ["O", 0.0087, 0.9838, 0.9639], ["O", 0.2718, 0.4534, 0.8287], ["P", 0.3474, 0.9088, 0.7185], ["N", 0.4257, 0.5709, 0.9056], ["O", 0.7677, 0.4714, 0.7679], ["Al", 0.7784, 0.4663, 0.8556], ["N", 0.0931, 0.199, 0.845], ["O", 0.8128, 0.1004, 0.829], ["O", 0.557, 0.9883, 0.645], ["O", 0.3757, 0.2959, 0.6881], ["P", 0.2098, 0.8185, 0.8245], ["P", 0.0318, 0.5262, 0.8895], ["O", 0.7656, 0.87, 0.9299], ["O", 0.6655, 0.5496, 0.9164], ["O", 0.4353, 0.5366, 0.7804], ["O", 0.6181, 0.395, 0.8725], ["P", 0.0366, 0.9922, 0.8937], ["Al", 0.5782, 0.111, 0.7204], ["Al", 0.6872, 0.1644, 0.6631], ["Al", 0.446, 0.1204, 0.816], ["Al", 0.6751, 0.4289, 0.7349], ["Al", 0.5856, 0.2241, 0.8756], ["Al", 0.267, 0.3981, 0.7891], ["O", 0.1132, 0.9898, 0.6853], ["O", 0.9611, 0.1645, 0.7534], ["O", 0.2431, 0.3556, 0.957], ["Al", 0.9077, 0.1815, 0.7129], ["N", 0.6101, 0.2831, 0.6547], ["N", 0.806, 0.2916, 0.7966], ["O", 0.918, 0.3378, 0.732], ["O", 0.5333, 0.545, 0.9623], ["Al", 0.4188, 0.1715, 0.673], ["O", 0.384, 0.7312, 0.6427], ["O", 0.5822, 0.0732, 0.8172], ["N", 0.2765, 0.9685, 0.8074], ["O", 0.2222, 0.8996, 0.7342], ["O", 0.6474, 0.8201, 0.6405], ["Al", 0.4032, 0.6812, 0.7059], ["Al", 0.96, 0.3239, 0.7691], ["Al", 0.0926, 0.9339, 0.8009], ["O", 0.9782, 0.8147, 0.7726], ["O", 0.0011, 0.8634, 0.9127], ["Al", 0.9569, 0.493, 0.713], ["O", 0.4934, 0.6804, 0.7361], ["P", 0.4189, 0.4383, 0.6749], ["N", 0.8125, 0.6715, 0.9617], ["O", 0.9185, 0.5569, 0.8787], ["O", 0.3931, 0.6907, 0.8602], ["O", 0.0546, 0.7742, 0.8225], ["P", 0.7506, 0.9316, 0.9005], ["O", 0.1168, 0.4143, 0.7849], ["O", 0.1213, 0.8408, 0.6444], ["O", 0.0777, 0.5052, 0.6847], ["O", 0.8344, 0.215, 0.6428], ["O", 0.7358, 0.2667, 0.8514], ["N", 0.8918, 0.9743, 0.8802], ["P", 0.5426, 0.6085, 0.7571], ["O", 0.7983, 0.5916, 0.6436], ["P", 0.1334, 0.9831, 0.6527], ["O", 0.4355, 0.1214, 0.8559], ["P", 0.1007, 0.15, 0.7578], ["O", 0.4194, 0.3217, 0.9176], ["Al", 0.2472, 0.5894, 0.84], ["O", 0.23, 0.2933, 0.7567], ["N", 0.8259, 0.2351, 0.9579], ["Al", 0.3395, 0.9814, 0.9456], ["P", 0.936, 0.3734, 0.9421], ["O", 0.1132, 0.1257, 0.9124], ["N", 0.3183, 0.5024, 0.6867], ["O", 0.2355, 0.7007, 0.8141], ["O", 0.1323, 0.9939, 0.8699], ["Al", 0.4951, 0.4528, 0.8869], ["Al", 0.8296, 0.7889, 0.7902], ["O", 0.1018, 0.5039, 0.8639], ["P", 0.7262, 0.3867, 0.7954], ["N", 0.6084, 0.8409, 0.8858], ["Al", 0.2871, 0.9867, 0.8743], ["O", 0.3132, 0.2805, 0.8122], ["O", 0.6116, 0.2133, 0.9131], ["P", 0.2493, 0.3038, 0.8401], ["O", 0.0654, 0.2771, 0.6912], ["N", 0.5177, 0.0253, 0.9577], ["O", 0.3435, 0.3321, 0.8662], ["O", 0.5756, 0.5328, 0.6807], ["N", 0.0995, 0.0535, 0.7336], ["O", 0.1386, 0.647, 0.9088], ["Al", 0.899, 0.8439, 0.9427], ["O", 0.7288, 0.1393, 0.6992], ["P", 0.5309, 0.8368, 0.6541], ["P", 0.9968, 0.9668, 0.7094], ["P", 0.5011, 0.6812, 0.8792], ["O", 0.4047, 0.4245, 0.6414]]}, "definitions": "The barrier for holes is the channel's valence edge less the insulator's, and that for electrons is the insulator's conduction edge less the channel's. By our own rule, the glass's valence edge passes over one filled level for every 20 anions, which in oxides usually puts it 0.2 to 0.7 eV under the highest, and with nitrogen can put it further. Its conduction edge passes over up to as many empty levels that are spread over fewer than ten atoms.", "run_times": ["r²SCAN and HSE06 on the channel's crystal (4 atoms): 11 s on 16 vCPUs (Intel Xeon).", "melt, quench and vibrations of the glass with PET-MAD, 6 runs (123 atoms): 1,930 to 3,199 s each on 4 vCPUs (AMD EPYC).", "r²SCAN relaxation of the glass in the DFT code, 4 runs (123 atoms): 199 to 381 s each on 16 vCPUs (Intel Xeon).", "levels of the glass in the DFT code, once with HSE06 and twice with dielectric-dependent PBE0, 4 runs (123 atoms): 286 to 351 s each on 16 vCPUs (Intel Xeon).", "r²SCAN relaxation of the glass in the DFT code, with no result, 2 runs: 347 to 522 s each on 16 vCPUs (Intel Xeon).", "melt and quench of the insulator on the channel with PET-MAD, 10 runs (299 atoms): 943 to 1,891 s each on 16 vCPUs (AMD EPYC, Intel Xeon).", "r²SCAN relaxation of the stack in the DFT code, 10 runs (389 atoms): 384 to 1,148 s each on 16 vCPUs (Intel Xeon)."]}